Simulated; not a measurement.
{"series": "Core levels after adsorption of Mg(EtCp)2 on the metals, nitrides and oxides that meet in selective deposition", "what_changes": "the surface", "about": "These values are gathered from the members' own records, and the series may have further members that aren't given here. A pair of members is compared in the methods that have both. The methods disagree on it if two put it in opposite orders, each by more than any stated margin, and it's otherwise too close to tell if one is within that margin. Signs are counted likewise. A percentage is null where the mean size is within the margin. Agreement between methods doesn't show that they're right.", "quantities": [{"quantity": "Mg 2p3/2 binding energy from the clean face's vacuum level, in eV", "methods_and_checks": ["Plane-wave PAW DFT in VASP 6.6.1, as the difference of total energies with and without a core hole, corrected on a surface for the hole's periodic images. Each functional takes the same structure, which r²SCAN+rVV10 in our DFT code relaxed, mostly from a learned potential's proposal. Each element's binding energies are tied to one measured line, so the functionals' agreement on their size shows little, and it's their changes between members that test them. The runs have a frozen core, and on our test molecules r²SCAN's 2p shifts of Al, Si, P and S were on average 6 to 7% larger than all-electron PySCF's, by up to 0.6 eV, and some metals' were off by as large a share or more. A small shift whose initial- and final-state parts nearly cancel can be off by a larger one. A member with unlike atoms of an element gives the sort that its note names. Unless the quantity names an element, that atom can be of another element from one member to the next, as the one that binds comes first. Outside metals each face has its own zero, its vacuum level, so a change of binding energy between faces includes that of their potentials, and spectra wouldn't show it as it stands. Members can differ in their site and coverage, and their own records have the known errors."], "members": [{"member": "hydroxylated α-Al₂O₃(0001), with 15.3 bridging OH per nm²", "note": "2p3/2 of Mg in Mg(EtCp)2, bonded to 2 C, and to 3 O of the surface; its own record has a doubt; its sort is unchecked against measurements", "r²SCAN": 54.45, "HSE06": 54.54, "PBEsol": 54.24}, {"member": "α-cristobalite SiO₂(101) with 4.9 single silanols per nm²", "note": "2p3/2 of Mg in Mg(EtCp)2, bonded to 10 C, and to O of the surface; its own record has a doubt; its sort is unchecked against measurements", "r²SCAN": 56.07, "HSE06": 56.09, "PBEsol": 55.83}], "agreement": {"margin": 0.1, "all methods": {"on_each_member's_sign": {"agree": 2, "disagree": 0}, "on_each_pair's_order": {"agree": 1, "disagree": 0}}, "HSE06 against r²SCAN": {"on_each_member's_sign": {"agree": 2, "disagree": 0}, "on_each_pair's_order": {"agree": 1, "disagree": 0}, "mean_difference": 0.055, "mean_absolute_difference_as_percent_of_the_mean_size": 0.1, "mean_absolute_difference_in_changes_between_members_as_percent_of_their_mean_size": 4.3}, "PBEsol against r²SCAN": {"on_each_member's_sign": {"agree": 2, "disagree": 0}, "on_each_pair's_order": {"agree": 1, "disagree": 0}, "mean_difference": -0.225, "mean_absolute_difference_as_percent_of_the_mean_size": 0.4, "mean_absolute_difference_in_changes_between_members_as_percent_of_their_mean_size": 1.9}}}, {"quantity": "shift from free Mg(EtCp)2's Mg bonded to 10 C, in eV", "methods_and_checks": ["Plane-wave PAW DFT in VASP 6.6.1, as the difference of total energies with and without a core hole, corrected on a surface for the hole's periodic images. Each functional takes the same structure, which r²SCAN+rVV10 in our DFT code relaxed, mostly from a learned potential's proposal. Each element's binding energies are tied to one measured line, so the functionals' agreement on their size shows little, and it's their changes between members that test them. The runs have a frozen core, and on our test molecules r²SCAN's 2p shifts of Al, Si, P and S were on average 6 to 7% larger than all-electron PySCF's, by up to 0.6 eV, and some metals' were off by as large a share or more. A small shift whose initial- and final-state parts nearly cancel can be off by a larger one. A member with unlike atoms of an element gives the sort that its note names. Unless the quantity names an element, that atom can be of another element from one member to the next, as the one that binds comes first. Outside metals each face has its own zero, its vacuum level, so a change of binding energy between faces includes that of their potentials, and spectra wouldn't show it as it stands. Members can differ in their site and coverage, and their own records have the known errors."], "members": [{"member": "hydroxylated α-Al₂O₃(0001), with 15.3 bridging OH per nm²", "note": "2p3/2 of Mg in Mg(EtCp)2, bonded to 2 C, and to 3 O of the surface; counted from free Mg(EtCp)2's Mg bonded to 10 C; its own record has a doubt; its sort is unchecked against measurements", "r²SCAN": -1.9, "HSE06": -1.82, "PBEsol": -1.95}, {"member": "α-cristobalite SiO₂(101) with 4.9 single silanols per nm²", "note": "2p3/2 of Mg in Mg(EtCp)2, bonded to 10 C, and to O of the surface; counted from free Mg(EtCp)2's Mg bonded to 10 C; its own record has a doubt; its sort is unchecked against measurements", "r²SCAN": -0.29, "HSE06": -0.27, "PBEsol": -0.36}], "agreement": {"margin": 0.1, "all methods": {"on_each_member's_sign": {"agree": 2, "disagree": 0}, "on_each_pair's_order": {"agree": 1, "disagree": 0}}, "HSE06 against r²SCAN": {"on_each_member's_sign": {"agree": 2, "disagree": 0}, "on_each_pair's_order": {"agree": 1, "disagree": 0}, "mean_difference": 0.05, "mean_absolute_difference_as_percent_of_the_mean_size": 4.6, "mean_absolute_difference_in_changes_between_members_as_percent_of_their_mean_size": 3.7}, "PBEsol against r²SCAN": {"on_each_member's_sign": {"agree": 2, "disagree": 0}, "on_each_pair's_order": {"agree": 1, "disagree": 0}, "mean_difference": -0.06, "mean_absolute_difference_as_percent_of_the_mean_size": 5.5, "mean_absolute_difference_in_changes_between_members_as_percent_of_their_mean_size": 1.2}}}, {"quantity": "C 1s binding energy from the clean face's vacuum level, in eV", "methods_and_checks": ["Plane-wave PAW DFT in VASP 6.6.1, as the difference of total energies with and without a core hole, corrected on a surface for the hole's periodic images. Each functional takes the same structure, which r²SCAN+rVV10 in our DFT code relaxed, mostly from a learned potential's proposal. Each element's binding energies are tied to one measured line, so the functionals' agreement on their size shows little, and it's their changes between members that test them. The runs have a frozen core, and on our test molecules r²SCAN's 2p shifts of Al, Si, P and S were on average 6 to 7% larger than all-electron PySCF's, by up to 0.6 eV, and some metals' were off by as large a share or more. A small shift whose initial- and final-state parts nearly cancel can be off by a larger one. A member with unlike atoms of an element gives the sort that its note names. Unless the quantity names an element, that atom can be of another element from one member to the next, as the one that binds comes first. Outside metals each face has its own zero, its vacuum level, so a change of binding energy between faces includes that of their potentials, and spectra wouldn't show it as it stands. Members can differ in their site and coverage, and their own records have the known errors."], "members": [{"member": "hydroxylated α-Al₂O₃(0001), with 15.3 bridging OH per nm²", "note": "1s of C in Mg(EtCp)2, bonded to H, 2 C and Mg; its own record has a doubt; its sort is unchecked against measurements", "r²SCAN": 287.13, "HSE06": 287.12, "PBEsol": 287.29}, {"member": "α-cristobalite SiO₂(101) with 4.9 single silanols per nm²", "note": "1s of C in Mg(EtCp)2, bonded to H, 2 C and Mg; its own record has a doubt; its sort is unchecked against measurements", "r²SCAN": 288.7, "HSE06": 288.73, "PBEsol": 288.79}], "agreement": {"margin": 0.1, "all methods": {"on_each_member's_sign": {"agree": 2, "disagree": 0}, "on_each_pair's_order": {"agree": 1, "disagree": 0}}, "HSE06 against r²SCAN": {"on_each_member's_sign": {"agree": 2, "disagree": 0}, "on_each_pair's_order": {"agree": 1, "disagree": 0}, "mean_difference": 0.01, "mean_absolute_difference_as_percent_of_the_mean_size": 0.0, "mean_absolute_difference_in_changes_between_members_as_percent_of_their_mean_size": 2.5}, "PBEsol against r²SCAN": {"on_each_member's_sign": {"agree": 2, "disagree": 0}, "on_each_pair's_order": {"agree": 1, "disagree": 0}, "mean_difference": 0.125, "mean_absolute_difference_as_percent_of_the_mean_size": 0.0, "mean_absolute_difference_in_changes_between_members_as_percent_of_their_mean_size": 4.5}}}, {"quantity": "shift from free Mg(EtCp)2's C bonded to H, 2 C and Mg, in eV", "methods_and_checks": ["Plane-wave PAW DFT in VASP 6.6.1, as the difference of total energies with and without a core hole, corrected on a surface for the hole's periodic images. Each functional takes the same structure, which r²SCAN+rVV10 in our DFT code relaxed, mostly from a learned potential's proposal. Each element's binding energies are tied to one measured line, so the functionals' agreement on their size shows little, and it's their changes between members that test them. The runs have a frozen core, and on our test molecules r²SCAN's 2p shifts of Al, Si, P and S were on average 6 to 7% larger than all-electron PySCF's, by up to 0.6 eV, and some metals' were off by as large a share or more. A small shift whose initial- and final-state parts nearly cancel can be off by a larger one. A member with unlike atoms of an element gives the sort that its note names. Unless the quantity names an element, that atom can be of another element from one member to the next, as the one that binds comes first. Outside metals each face has its own zero, its vacuum level, so a change of binding energy between faces includes that of their potentials, and spectra wouldn't show it as it stands. Members can differ in their site and coverage, and their own records have the known errors."], "members": [{"member": "hydroxylated α-Al₂O₃(0001), with 15.3 bridging OH per nm²", "note": "1s of C in Mg(EtCp)2, bonded to H, 2 C and Mg; counted from free Mg(EtCp)2's C bonded to H, 2 C and Mg (the mean of 2 such atoms, at 289.63 eV in r²SCAN); its own record has a doubt; its sort is unchecked against measurements", "r²SCAN": -2.49, "HSE06": -2.55, "PBEsol": -2.44}, {"member": "α-cristobalite SiO₂(101) with 4.9 single silanols per nm²", "note": "1s of C in Mg(EtCp)2, bonded to H, 2 C and Mg; counted from free Mg(EtCp)2's C bonded to H, 2 C and Mg (the mean of 8 such atoms, at 289.68 eV in r²SCAN, which lie from 289.61 to 289.74); its own record has a doubt; its sort is unchecked against measurements", "r²SCAN": -0.98, "HSE06": -0.99, "PBEsol": -0.99}], "agreement": {"margin": 0.1, "all methods": {"on_each_member's_sign": {"agree": 2, "disagree": 0}, "on_each_pair's_order": {"agree": 1, "disagree": 0}}, "HSE06 against r²SCAN": {"on_each_member's_sign": {"agree": 2, "disagree": 0}, "on_each_pair's_order": {"agree": 1, "disagree": 0}, "mean_difference": -0.035, "mean_absolute_difference_as_percent_of_the_mean_size": 2.0, "mean_absolute_difference_in_changes_between_members_as_percent_of_their_mean_size": 3.3}, "PBEsol against r²SCAN": {"on_each_member's_sign": {"agree": 2, "disagree": 0}, "on_each_pair's_order": {"agree": 1, "disagree": 0}, "mean_difference": 0.02, "mean_absolute_difference_as_percent_of_the_mean_size": 1.7, "mean_absolute_difference_in_changes_between_members_as_percent_of_their_mean_size": 4.0}}}, {"quantity": "shift from free Mg(EtCp)2's C bonded to 3 C and Mg, in eV", "methods_and_checks": ["Plane-wave PAW DFT in VASP 6.6.1, as the difference of total energies with and without a core hole, corrected on a surface for the hole's periodic images. Each functional takes the same structure, which r²SCAN+rVV10 in our DFT code relaxed, mostly from a learned potential's proposal. Each element's binding energies are tied to one measured line, so the functionals' agreement on their size shows little, and it's their changes between members that test them. The runs have a frozen core, and on our test molecules r²SCAN's 2p shifts of Al, Si, P and S were on average 6 to 7% larger than all-electron PySCF's, by up to 0.6 eV, and some metals' were off by as large a share or more. A small shift whose initial- and final-state parts nearly cancel can be off by a larger one. A member with unlike atoms of an element gives the sort that its note names. Unless the quantity names an element, that atom can be of another element from one member to the next, as the one that binds comes first. Outside metals each face has its own zero, its vacuum level, so a change of binding energy between faces includes that of their potentials, and spectra wouldn't show it as it stands. Members can differ in their site and coverage, and their own records have the known errors."], "members": [{"member": "hydroxylated α-Al₂O₃(0001), with 15.3 bridging OH per nm²", "note": "1s of C in Mg(EtCp)2, bonded to 3 C; counted from free Mg(EtCp)2's C bonded to 3 C and Mg; its own record has a doubt; its sort is unchecked against measurements", "r²SCAN": -2.52, "HSE06": -2.56, "PBEsol": -2.47}, {"member": "α-cristobalite SiO₂(101) with 4.9 single silanols per nm²", "note": "1s of C in Mg(EtCp)2, bonded to 3 C and Mg; counted from free Mg(EtCp)2's C bonded to 3 C and Mg; its own record has a doubt; its sort is unchecked against measurements", "r²SCAN": -0.96, "HSE06": -0.97, "PBEsol": -0.98}], "agreement": {"margin": 0.1, "all methods": {"on_each_member's_sign": {"agree": 2, "disagree": 0}, "on_each_pair's_order": {"agree": 1, "disagree": 0}}, "HSE06 against r²SCAN": {"on_each_member's_sign": {"agree": 2, "disagree": 0}, "on_each_pair's_order": {"agree": 1, "disagree": 0}, "mean_difference": -0.025, "mean_absolute_difference_as_percent_of_the_mean_size": 1.4, "mean_absolute_difference_in_changes_between_members_as_percent_of_their_mean_size": 1.9}, "PBEsol against r²SCAN": {"on_each_member's_sign": {"agree": 2, "disagree": 0}, "on_each_pair's_order": {"agree": 1, "disagree": 0}, "mean_difference": 0.015, "mean_absolute_difference_as_percent_of_the_mean_size": 2.0, "mean_absolute_difference_in_changes_between_members_as_percent_of_their_mean_size": 4.5}}}, {"quantity": "shift from free Mg(EtCp)2's C bonded to 3 H and C, in eV", "methods_and_checks": ["Plane-wave PAW DFT in VASP 6.6.1, as the difference of total energies with and without a core hole, corrected on a surface for the hole's periodic images. Each functional takes the same structure, which r²SCAN+rVV10 in our DFT code relaxed, mostly from a learned potential's proposal. Each element's binding energies are tied to one measured line, so the functionals' agreement on their size shows little, and it's their changes between members that test them. The runs have a frozen core, and on our test molecules r²SCAN's 2p shifts of Al, Si, P and S were on average 6 to 7% larger than all-electron PySCF's, by up to 0.6 eV, and some metals' were off by as large a share or more. A small shift whose initial- and final-state parts nearly cancel can be off by a larger one. A member with unlike atoms of an element gives the sort that its note names. Unless the quantity names an element, that atom can be of another element from one member to the next, as the one that binds comes first. Outside metals each face has its own zero, its vacuum level, so a change of binding energy between faces includes that of their potentials, and spectra wouldn't show it as it stands. Members can differ in their site and coverage, and their own records have the known errors."], "members": [{"member": "hydroxylated α-Al₂O₃(0001), with 15.3 bridging OH per nm²", "note": "1s of C in Mg(EtCp)2, bonded to 3 H and C; counted from free Mg(EtCp)2's C bonded to 3 H and C (the mean of 2 such atoms, at 290.33 eV in r²SCAN, which lie from 290.26 to 290.39); its own record has a doubt; its sort is unchecked against measurements", "r²SCAN": -1.81, "HSE06": -1.84, "PBEsol": -1.8}, {"member": "α-cristobalite SiO₂(101) with 4.9 single silanols per nm²", "note": "1s of C in Mg(EtCp)2, bonded to 3 H and C; counted from free Mg(EtCp)2's C bonded to 3 H and C (the mean of 2 such atoms, at 290.33 eV in r²SCAN, which lie from 290.26 to 290.39); its own record has a doubt; its sort is unchecked against measurements", "r²SCAN": -0.83, "HSE06": -0.83, "PBEsol": -0.86}], "agreement": {"margin": 0.1, "all methods": {"on_each_member's_sign": {"agree": 2, "disagree": 0}, "on_each_pair's_order": {"agree": 1, "disagree": 0}}, "HSE06 against r²SCAN": {"on_each_member's_sign": {"agree": 2, "disagree": 0}, "on_each_pair's_order": {"agree": 1, "disagree": 0}, "mean_difference": -0.015, "mean_absolute_difference_as_percent_of_the_mean_size": 1.1, "mean_absolute_difference_in_changes_between_members_as_percent_of_their_mean_size": 3.1}, "PBEsol against r²SCAN": {"on_each_member's_sign": {"agree": 2, "disagree": 0}, "on_each_pair's_order": {"agree": 1, "disagree": 0}, "mean_difference": -0.01, "mean_absolute_difference_as_percent_of_the_mean_size": 1.5, "mean_absolute_difference_in_changes_between_members_as_percent_of_their_mean_size": 4.1}}}, {"quantity": "shift from free Mg(EtCp)2's C bonded to 2 H and 2 C, in eV", "methods_and_checks": ["Plane-wave PAW DFT in VASP 6.6.1, as the difference of total energies with and without a core hole, corrected on a surface for the hole's periodic images. Each functional takes the same structure, which r²SCAN+rVV10 in our DFT code relaxed, mostly from a learned potential's proposal. Each element's binding energies are tied to one measured line, so the functionals' agreement on their size shows little, and it's their changes between members that test them. The runs have a frozen core, and on our test molecules r²SCAN's 2p shifts of Al, Si, P and S were on average 6 to 7% larger than all-electron PySCF's, by up to 0.6 eV, and some metals' were off by as large a share or more. A small shift whose initial- and final-state parts nearly cancel can be off by a larger one. A member with unlike atoms of an element gives the sort that its note names. Unless the quantity names an element, that atom can be of another element from one member to the next, as the one that binds comes first. Outside metals each face has its own zero, its vacuum level, so a change of binding energy between faces includes that of their potentials, and spectra wouldn't show it as it stands. Members can differ in their site and coverage, and their own records have the known errors."], "members": [{"member": "hydroxylated α-Al₂O₃(0001), with 15.3 bridging OH per nm²", "note": "1s of C in Mg(EtCp)2, bonded to 2 H and 2 C; counted from free Mg(EtCp)2's C bonded to 2 H and 2 C; its own record has a doubt; its sort is unchecked against measurements", "r²SCAN": -2.0, "HSE06": -2.03, "PBEsol": -1.98}, {"member": "α-cristobalite SiO₂(101) with 4.9 single silanols per nm²", "note": "1s of C in Mg(EtCp)2, bonded to 2 H and 2 C; counted from free Mg(EtCp)2's C bonded to 2 H and 2 C; its own record has a doubt; its sort is unchecked against measurements", "r²SCAN": -0.9, "HSE06": -0.9, "PBEsol": -0.92}], "agreement": {"margin": 0.1, "all methods": {"on_each_member's_sign": {"agree": 2, "disagree": 0}, "on_each_pair's_order": {"agree": 1, "disagree": 0}}, "HSE06 against r²SCAN": {"on_each_member's_sign": {"agree": 2, "disagree": 0}, "on_each_pair's_order": {"agree": 1, "disagree": 0}, "mean_difference": -0.015, "mean_absolute_difference_as_percent_of_the_mean_size": 1.0, "mean_absolute_difference_in_changes_between_members_as_percent_of_their_mean_size": 2.7}, "PBEsol against r²SCAN": {"on_each_member's_sign": {"agree": 2, "disagree": 0}, "on_each_pair's_order": {"agree": 1, "disagree": 0}, "mean_difference": 0.0, "mean_absolute_difference_as_percent_of_the_mean_size": 1.4, "mean_absolute_difference_in_changes_between_members_as_percent_of_their_mean_size": 3.6}}}, {"quantity": "shift from the substrate's own line, of a surface atom that the species has changed, in eV", "methods_and_checks": ["Plane-wave PAW DFT in VASP 6.6.1, as the difference of total energies with and without a core hole, corrected on a surface for the hole's periodic images. Each functional takes the same structure, which r²SCAN+rVV10 in our DFT code relaxed, mostly from a learned potential's proposal. Each element's binding energies are tied to one measured line, so the functionals' agreement on their size shows little, and it's their changes between members that test them. The runs have a frozen core, and on our test molecules r²SCAN's 2p shifts of Al, Si, P and S were on average 6 to 7% larger than all-electron PySCF's, by up to 0.6 eV, and some metals' were off by as large a share or more. A small shift whose initial- and final-state parts nearly cancel can be off by a larger one. A member with unlike atoms of an element gives the sort that its note names. Unless the quantity names an element, that atom can be of another element from one member to the next, as the one that binds comes first. Outside metals each face has its own zero, its vacuum level, so a change of binding energy between faces includes that of their potentials, and spectra wouldn't show it as it stands. Members can differ in their site and coverage, and their own records have the known errors."], "members": [{"member": "hydroxylated α-Al₂O₃(0001), with 15.3 bridging OH per nm²", "note": "1s of surface O bonded to H and 2 Al, and to Mg of the species; its own record has a doubt; its sort is unchecked against measurements", "r²SCAN": 1.68, "HSE06": 1.68, "PBEsol": 1.55}, {"member": "α-cristobalite SiO₂(101) with 4.9 single silanols per nm²", "note": "1s of surface O bonded to H and Si, and to Mg of the species; its own record has a doubt; its sort is unchecked against measurements", "r²SCAN": 0.7, "HSE06": 0.7, "PBEsol": 0.65}], "agreement": {"margin": 0.1, "all methods": {"on_each_member's_sign": {"agree": 2, "disagree": 0}, "on_each_pair's_order": {"agree": 1, "disagree": 0}}, "HSE06 against r²SCAN": {"on_each_member's_sign": {"agree": 2, "disagree": 0}, "on_each_pair's_order": {"agree": 1, "disagree": 0}, "mean_difference": 0.0, "mean_absolute_difference_as_percent_of_the_mean_size": 0.0, "mean_absolute_difference_in_changes_between_members_as_percent_of_their_mean_size": 0.0}, "PBEsol against r²SCAN": {"on_each_member's_sign": {"agree": 2, "disagree": 0}, "on_each_pair's_order": {"agree": 1, "disagree": 0}, "mean_difference": -0.09, "mean_absolute_difference_as_percent_of_the_mean_size": 7.6, "mean_absolute_difference_in_changes_between_members_as_percent_of_their_mean_size": 8.2}}}]}